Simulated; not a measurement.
{"formula": "Ca2LaYS4", "space_group": "P2/m", "property": "relaxed structure and formation energy", "method": {"name": "r²SCAN", "program": "dft", "known_error": "On compounds other than oxides and halides in our tests, it missed measured formation enthalpies by 0.06 eV per atom and volumes by 1.6% on average. Its competing phases and elements may have used any of our builds. Put on one zero, their energies agreed within 0.13 meV per atom in nine of ten, but about one magnetic run in fifty ended in another state."}, "notes": ["A learned potential took the relaxation's first steps, and DFT finished it. No distortion of lower symmetry was looked for, except any that an order of spins or orbitals brings, so the crystal may be unstable against one.", "The hull is built from a list of measured and predicted phases of these elements, in the same method. Most of those were relaxed by a learned potential and then loosely by DFT, which in a few left the potential's cell as it was.", "In our tests the cohesive energies of 22 transition metals missed by 0.4 eV per atom on average, and a compound carries its elements' errors in proportion.", "The states at the Fermi level are averaged over about 0.1 eV.", "A label such as Ca1 counts that element's sites, in the structure's order.", "Through its 6 S, Ca1 shares edges with 6 Ca, 4 La and 2 Y, and corners with 6 Y. Through its 6 S, Ca2 shares edges with 6 Ca, 2 La and 4 Y, and corners with 6 La. Through its 6 S, La shares edges with 6 Ca, 2 La and 4 Y, and corners with 6 Ca. Through its 6 S, Y shares edges with 6 Ca, 4 La and 2 Y, and corners with 6 Ca.", "Our list of phases has no other structure of this formula, so none was compared."], "values": {"formation_energy_eV_per_atom": -2.355, "energy_above_hull_meV_per_atom": 52, "cohesive_energy_eV_per_atom": 5.36, "band_gap_eV": 0.0, "states_at_fermi_level_per_eV_per_atom": 0.37, "unenhanced_sommerfeld_coefficient_mJ_per_K2_per_mol_of_atoms": 0.88, "density_g_per_cm3": 3.92, "volume_Å3_per_atom": 23.11, "magnetic_order": "none", "dimensions_of_bonding": 3, "is_polar": false, "nearest_neighbours_Å": {"Ca–S": 2.79, "Y–S": 2.82, "La–S": 2.9}, "neighbours": {"Ca1": "6 S at 2.88 Å [CaS₆ octahedron]", "Ca2": "6 S (4 at 2.79 and 2 at 2.80 Å) [CaS₆ octahedron]", "La": "6 S (2 at 2.90 and 4 at 2.91 Å) [LaS₆ octahedron]", "Y": "6 S at 2.82 Å [YS₆ octahedron]", "S1": "3 Ca (2 at 2.79 and 1 at 2.88 Å), 1 Y at 2.82 Å and 2 La at 2.91 Å", "S2": "3 Ca (1 at 2.80 and 2 at 2.88 Å), 2 Y at 2.82 Å and 1 La at 2.90 Å"}, "lowest_mixture_of_other_formulas": [{"formula": "CaS", "space_group": "Fm-3m", "share_of_atoms": 0.5, "formation_energy_eV_per_atom": -2.461, "structure_is_from": "the Materials Project"}, {"formula": "LaYS2", "space_group": "R-3m", "share_of_atoms": 0.5, "formation_energy_eV_per_atom": -2.354, "structure_is_by_analogy": true}], "energy_above_that_mixture_meV_per_atom": 52}, "structure": {"cell": {"a": 6.955, "b": 4.002, "c": 7.03, "beta": 109.12}, "sites": [["Ca", "1a", 0, 0, 0], ["Ca", "1e", 0.5, 0.5, 0], ["La", "1f", 0, 0.5, 0.5], ["Y", "1g", 0.5, 0, 0.5], ["S", "2m", 0.2624, 0, 0.7573], ["S", "2n", 0.2595, 0.5, 0.2502]], "relaxed_in": "r²SCAN", "before_relaxation": {"source": "a calculated one from the Alexandria database", "space_group": "P2/m", "cell": {"a": 6.963, "b": 4.013, "c": 7.043, "beta": 109.15}, "sites": [["Ca", "1a", 0, 0, 0], ["Ca", "1e", 0.5, 0.5, 0], ["La", "1f", 0, 0.5, 0.5], ["Y", "1g", 0.5, 0, 0.5], ["S", "2m", 0.2613, 0, 0.7562], ["S", "2n", 0.2587, 0.5, 0.2505]]}}, "notes_on_the_results": {"notes": ["The formation energy is relative to fcc Ca, double hcp La, hcp Y (ferromagnetic in r²SCAN, unlike the real metal; the moments lower that metal by about 40 meV per Y atom) and orthorhombic S₈.", "No lower state came from starting with parallel spins. The first, coarse run had moments, which died in the relaxation."]}, "run_times": {"relaxation_and_ground_state": ["The learned potential PET-MAD, first guess at the structure, which DFT may not use (8 atoms): 13 s on 4 vCPUs (Intel Xeon).", "r²SCAN single point, 4 runs (8 atoms): from 6 s (168 k-points, light settings) to 18 s (168 k-points, spin-polarised, light settings) on 4 vCPUs (AMD EPYC), summing to 41 s.", "r²SCAN single point (8 atoms, 432 k-points): 8 s on 16 vCPUs (AMD EPYC).", "r²SCAN relaxation, 3 runs (8 atoms, 4 steps): from 14 s to 15 s (both of those: 224 k-points, spin-polarised) on 16 vCPUs (AMD EPYC), summing to 43 s.", "r²SCAN single point with band energies (8 atoms, 240 k-points, bands at 298 k-points): 12 s on 16 vCPUs (AMD EPYC).", "Together these used 20 vCPU-minutes."]}}